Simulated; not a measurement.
{"formula": "Tl3Tm3PaS8", "space_group": "R-3m", "property": "refractive index and optical absorption", "method": {"name": "r²SCAN+rVV10 by independent particles, moved to HSE06's gap, without excitons, local fields, phonons or spin–orbit coupling", "program": "our DFT code", "known_error": "We have no test on magnets or with 4f electrons held in the core, and in our tests on 54 other crystals with direct gaps over 1.2 eV, it missed the refractive index measured below the gap by 3% on average."}, "notes": ["Spin–orbit coupling, which is left out, splits a partly filled f shell, and may change the gap and this spectrum markedly.", "The onsets share the error of HSE06's gap. We have no test on such magnets, and in our tests on four magnetic dioxides of actinides HSE06 missed the measured gap by 0.3 eV on average.", "The remaining notes are on the crystal's structure and ground state.", "Few compounds of Pa have been made, so a missing competing phase is likelier than usual.", "Tm is calculated as trivalent, with its 4f electrons held in the core, so their moment and levels are left out. Its PAW file is pslibrary's, regenerated with an added f projector that was set by agreement with VASP.", "Tm's empty 4f level may really lie below the conduction band, and narrow the gap.", "A partly filled 5f shell has several states in r²SCAN, and a calculation can end in one that is up to 0.1 eV per atom above the lowest, with another gap and another ranking of the magnetic orders.", "r²SCAN puts the filled 5f levels of protactinium too high and the empty ones too low, so the real gap may be much wider than r²SCAN's.", "With spin–orbit coupling a gap in r²SCAN+rVV10 is usually too narrow, so it needn't be nearer the real one than the gap without.", "The ground state's values with spin–orbit coupling are our DFT code's without it, plus the changes that VASP finds in r²SCAN, since our DFT code can't add it with our PAW files that hold 4f electrons in the core.", "r²SCAN+rVV10 can choose the wrong magnetic order, or give one to a crystal that really has none."], "caution": "Some of these results are doubtful; see the notes after them.", "values": {"refractive_index_at_long_wavelengths": 2.4, "electronic_permittivity": 5.74, "refractive_index_at_589_nm": 2.6, "refractive_index_at_589_nm_by_polarisation": {"across c": 2.62, "along c": 2.56}, "birefringence_at_long_wavelengths": 0.022, "birefringence_at_589_nm": 0.084, "abbe_number": null, "onset_of_direct_absorption_at_1_per_μm_eV": 1.87, "onset_above_band_gap_eV": 0.12, "onset_of_direct_absorption_at_10_per_μm_eV": 4.43, "direct_absorption_at_589_nm_per_μm": 2.6, "efficiency_of_an_ideal_solar_cell_0.5_μm_thick_by_direct_absorption_percent": 20.0}, "structure": {"cell": {"a": 7.892, "c": 22.426}, "sites": [["Tl", "9d", 0.5, 0, 0.5], ["Tm", "9e", 0.5, 0, 0], ["Pa", "3a", 0, 0, 0], ["S", "6c", 0, 0, 0.2685], ["S", "18h", 0.1683, 0.8317, 0.0656]], "relaxed_in": "r²SCAN+rVV10", "starting_structure": "a calculated one from the Alexandria database"}, "ground_state": {"method": "r²SCAN+rVV10", "program": "our DFT code", "energy_above_hull_meV_per_atom": 33, "magnetic_order_without_4f_moments": "antiferromagnetic", "kind_of_order_is_decided_in_this_method": false}, "notes_on_the_results": {"notes": ["Every transition is moved up by 1.13 eV, which makes the least direct gap 1.78 eV, as in HSE06. The band gap in HSE06 is 1.75 eV, and without phonons nothing is absorbed between the two.", "The transition across r²SCAN+rVV10's least direct gap is forbidden or nearly so: its Kane energy 2|p|²/m is under 0.01 eV. No transition at that point up to 3.0 eV higher has a mean Kane energy of 1 eV.", "Some polarisation reaches 1 per μm at 1.84 eV, and at 2.06 eV all of them do, a spread of 0.22 eV. By axis, it is first reached at 1.93 eV across c and 1.84 eV along c.", "Up to 9 eV, the mean ε₂, smoothed by 0.1 eV, has peaks of 0.76 at 2.2 eV and 11 at 6.4 eV.", "Light of 589 nm lies above the direct gap, so the index there is the real part of a complex one, which we haven't tested and which can change fast with the wavelength. The mean index doesn't rise from 656 nm to 486, where it is 2.57 and 2.47, so it has no Abbe number.", "Sunlight (AM1.5G) offers 21.2 mA/cm² above the band gap of 1.75 eV, of which a film 500 nm thick on a mirror, with no reflection at its front, absorbs 15.1. With only the radiative loss of a perfect absorber with that gap, a film's efficiency would be 20.0%. That is as uncertain as the absorption near the edge.", "The shift exceeds the gap that it corrects, so the strength of the absorption near the edge is uncertain. Where that absorption is strong, the index is uncertain too, even at long wavelengths. In a magnet one shift for all transitions is crude, and those within an ion's own shell, which colour many such crystals, are missing. With Tl and Pa, spin–orbit coupling could lower the edge by anything from almost nothing to about 1.2 eV, and no value from this spectrum is corrected for that. If p, d or f levels of Tl and Pa form a band edge, spin–orbit coupling mixes them, which can brighten a weak or forbidden transition, though not one that parity forbids, and can shrink the spread between polarisations. The 4f electrons of Tm are held in the core, so every transition from or to them is missing, and the real crystal can absorb light below these onsets. r²SCAN+rVV10 misplaces the f levels of Pa, so the transitions from or to them are unreliable.", "The order of its spins splits polarisations that the given structure makes alike, so the spread of the onsets is unsure, and the birefringence may owe something to that order.", "Spin–orbit coupling, which is left out, may take much of so narrow a gap or invert it, which would make this spectrum's edge false.", "The remaining notes are on the crystal's structure and ground state.", "The ground state's moments on protactinium are the spins alone, without the orbital moments that spin–orbit coupling brings. The real moments on protactinium, and their order, may be quite different, or they may vanish.", "The magnetic order is undecided, since the lowest states are too close to rank with confidence.", "The ground state's band edges weren't searched for again with spin–orbit coupling, so its gap with that may be too wide."]}, "run_times": {"this_property": ["Our DFT code, HSE06 single point with band energies, 2 runs (30 atoms, 15 k-points, bands at 5 k-points, spin-polarised): 20 to 23 min each on 32 vCPUs (Intel Xeon).", "Our DFT code, PBEsol+U single point, 2 runs (30 atoms, 4 k-points, spin-polarised): 36 s to 8.0 min each on 4 vCPUs (Intel Xeon).", "Our DFT code, PBEsol+U search for the lowest filling of the orbitals (30 atoms, 4 k-points, spin-polarised, light settings): 12 min on 4 vCPUs (Intel Xeon).", "Our DFT code, r²SCAN+rVV10 single point with independent-particle optics, 2 runs (30 atoms, 64 k-points, spin-polarised): 2.8 min (1 k-point for the optics, 100 empty bands) and 71 min (198 empty bands, k·p interpolation between the k-points) on 16 vCPUs (Intel Xeon).", "Together these used 44 vCPU-hours."]}}